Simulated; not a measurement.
{"material": "amorphous Tm₀.₆B₀.₄O₁.₅ on Si", "family": "amorphous insulators on silicon, germanium and other cubic channels", "design": {"channel": "Si", "host": "Tm", "guest": "B", "share": 0.4, "nitrogen": 0}, "what": "one periodic stack of amorphous Tm₀.₆B₀.₄O₁.₅ and Si(001), with two interfaces", "formula": "Tm29B19O88Si88", "method": "A stack is periodic, with two abrupt interfaces on Si(001), and has no native oxide, interlayer, hydrogen or fixed charge. The insulator has just enough extra anions to take the electrons of the faces' cut bonds. The insulator was melted and quenched between the faces by the learned potential PET-MAD, with every mass set to 25 u, under restraints that keep the channel whole, its back bonds free of anions, the anions apart and the film unpolarised. Then r²SCAN relaxed it for up to about eight steps at one k-point, with the channel's inner planes held, and lined up the two sides by the potentials at their atoms. The insulator's edges are medians over 6 cells of the glass alone, which PET-MAD quenched and r²SCAN relaxed. They are from PBE0 with 1/ε∞ of exact exchange, in one snapshot of PET-MAD's zero-point and 300 K vibrations. The channel's edges are HSE06's at r²SCAN's lattice, with the valence edge raised as spin–orbit coupling raises r²SCAN's. The code is our DFT code, but for the channel's lattice and spin–orbit shift and the glass's ε∞, which are VASP's.", "check_against_measurements": {"summary": "This method failed its check, against internal photoemission from one group on 12 channels and photoemission from seven groups on silicon. Between channels, a change in the insulator's conduction edge over the channel's valence edge was 0.68 eV off (root mean square), where 0.5 was allowed and predicting no change gives 0.70. A change of insulator was 0.69 eV off for electrons, against 0.64, and 0.87 for holes, against 0.92. Without silica, both were about twice as far off as predicting no change. Against internal photoemission, the conduction edges of insulators other than silica lay 0.5 eV too low on silicon, on average, and 0.5 eV too high on germanium. Barriers for holes were 0.7 eV too high on average, and Al₂O₃'s and HfO₂'s on silicon 0.9 to 2.3 eV too high. Nine of the alloy channels weren't compared, SiGe among them. The channel's gap, which the barrier for electrons subtracts, is unchecked, as are the density, the permittivity and the bonds.", "properties": {}}, "known_limit": "Where our DFT code holds a lanthanide's 4f shell in the core, it uses pslibrary's PAW files with an added f projector. That projector was set by agreement with VASP, so a repeat in VASP isn't wholly independent.", "caveats": ["The potential feels no long-range field, and it sets where the ions near the interface end up, and so the interface's dipole. Melting eight pairs again in r²SCAN moved their mean barriers by up to 0.7 eV, and the standard errors leave that out.", "A stack has a gap if r²SCAN gives it over 0.3 eV at its one k-point. The others are averaged in, and the mean is unsound if they are the majority.", "The learned potential treated Tm as Lu. DFT has Tm with its 4f shell in the core, so the edges leave out any 4f levels.", "By our own rule, a cell is partly crystallised if its cations' strongest Bragg peak is over half a perfect crystal's. Glassy ones have 0.15 to 0.4 of it, and some lie between.", "The hybrid's gaps of these glasses can miss those of real films by about 2 eV either way. Silica's is 9.9 eV against a measured 8.9 (Afanas'ev and Stesmans, 2000)."], "this_stack": {"electron_barrier_ev": 2.216, "hole_barrier_ev": 3.503, "r2scan_gap_at_one_k_point_ev": 1.284}, "mean_of_all_stacks": {"electron_barrier_ev": 2.362, "hole_barrier_ev": 3.362, "percent_with_a_gap": 100.0}, "partly_crystallised": false, "strongest_bragg_peak_of_the_cations": 0.189, "mean_atom_of_the_channel_faces": {"bonds_to_insulator_anions": 2.0, "bonds_to_insulator_cations": 0.0, "bonds_along_the_face": 0.0, "share_with_under_four_bonds": 0.0}, "largest_force_left_ev_angstrom": 0.157, "quench_ps": 13.8, "structure_from_learned_potential": {"lattice_angstrom": [[10.88, 0.0, 0.0], [0.0, 10.88, 0.0], [0.0, 0.0, 30.272]], "sites_fractional": [["Si", 0.9641, 0.9548, 0.4553], ["Si", 0.2655, 0.2539, 0.4419], ["Si", 0.0268, 0.5252, 0.4467], ["Si", 0.2269, 0.7411, 0.4478], ["Si", 0.5068, 0.0239, 0.4522], ["Si", 0.7199, 0.2246, 0.4516], ["Si", 0.4743, 0.4862, 0.4487], ["Si", 0.7606, 0.7421, 0.4509], ["Si", 0.1257, 0.3759, 0.4032], ["Si", 0.3852, 0.1252, 0.3993], ["Si", 0.1173, 0.8796, 0.4044], ["Si", 0.3676, 0.626, 0.4041], ["Si", 0.6203, 0.3724, 0.4063], ["Si", 0.8685, 0.1144, 0.4103], ["Si", 0.6181, 0.8691, 0.4109], ["Si", 0.8754, 0.6209, 0.4025], ["Si", 0.995, 0.2435, 0.3625], ["Si", 0.2478, 0.0007, 0.3595], ["Si", 0.9993, 0.7499, 0.3587], ["Si", 0.2486, 0.4996, 0.3581], ["Si", 0.5033, 0.2546, 0.357], ["Si", 0.7454, 0.9935, 0.3623], ["Si", 0.4999, 0.7495, 0.3614], ["Si", 0.7465, 0.4967, 0.3602], ["Si", 0.125, 0.125, 0.3145], ["Si", 0.375, 0.375, 0.3145], ["Si", 0.125, 0.625, 0.3145], ["Si", 0.375, 0.875, 0.3145], ["Si", 0.625, 0.125, 0.3145], ["Si", 0.875, 0.375, 0.3145], ["Si", 0.625, 0.625, 0.3145], ["Si", 0.875, 0.875, 0.3145], ["Si", 0.0, 0.0, 0.2695], ["Si", 0.25, 0.25, 0.2695], ["Si", 0.0, 0.5, 0.2695], ["Si", 0.25, 0.75, 0.2695], ["Si", 0.5, 0.0, 0.2695], ["Si", 0.75, 0.25, 0.2695], ["Si", 0.5, 0.5, 0.2695], ["Si", 0.75, 0.75, 0.2695], ["Si", 0.125, 0.375, 0.2246], ["Si", 0.375, 0.125, 0.2246], ["Si", 0.125, 0.875, 0.2246], ["Si", 0.375, 0.625, 0.2246], ["Si", 0.625, 0.375, 0.2246], ["Si", 0.875, 0.125, 0.2246], ["Si", 0.625, 0.875, 0.2246], ["Si", 0.875, 0.625, 0.2246], ["Si", 0.0, 0.25, 0.1797], ["Si", 0.25, 0.0, 0.1797], ["Si", 0.0, 0.75, 0.1797], ["Si", 0.25, 0.5, 0.1797], ["Si", 0.5, 0.25, 0.1797], ["Si", 0.75, 0.0, 0.1797], ["Si", 0.5, 0.75, 0.1797], ["Si", 0.75, 0.5, 0.1797], ["Si", 0.125, 0.125, 0.1348], ["Si", 0.375, 0.375, 0.1348], ["Si", 0.125, 0.625, 0.1348], ["Si", 0.375, 0.875, 0.1348], ["Si", 0.625, 0.125, 0.1348], ["Si", 0.875, 0.375, 0.1348], ["Si", 0.625, 0.625, 0.1348], ["Si", 0.875, 0.875, 0.1348], ["Si", 0.9994, 0.0017, 0.0895], ["Si", 0.2465, 0.2539, 0.0878], ["Si", 0.0015, 0.502, 0.0893], ["Si", 0.2501, 0.7517, 0.0904], ["Si", 0.4989, 0.9996, 0.0885], ["Si", 0.7467, 0.2528, 0.0922], ["Si", 0.4983, 0.5019, 0.0884], ["Si", 0.7507, 0.75, 0.0882], ["Si", 0.1214, 0.3788, 0.0412], ["Si", 0.3749, 0.1316, 0.0436], ["Si", 0.1267, 0.8779, 0.0453], ["Si", 0.3709, 0.6281, 0.0438], ["Si", 0.6284, 0.376, 0.0458], ["Si", 0.8693, 0.1294, 0.0477], ["Si", 0.6215, 0.8685, 0.0422], ["Si", 0.8854, 0.6335, 0.0437], ["Si", 0.9645, 0.2739, 0.0012], ["Si", 0.2678, 0.986, 0.0008], ["Si", 0.0272, 0.744, 0.9958], ["Si", 0.2271, 0.5296, 0.9977], ["Si", 0.5253, 0.2313, 0.0004], ["Si", 0.7282, 0.0219, 0.0038], ["Si", 0.4691, 0.7709, 0.9963], ["Si", 0.7728, 0.4887, 0.0038], ["O", 0.6834, 0.1702, 0.7489], ["O", 0.2006, 0.1723, 0.4787], ["O", 0.1607, 0.4324, 0.8964], ["O", 0.4912, 0.7304, 0.9456], ["O", 0.0115, 0.7381, 0.6856], ["O", 0.9213, 0.4002, 0.579], ["B", 0.2455, 0.2538, 0.568], ["O", 0.6008, 0.7508, 0.7025], ["O", 0.8445, 0.9754, 0.884], ["O", 0.0001, 0.2042, 0.9554], ["O", 0.3815, 0.1769, 0.7542], ["Tm", 0.4024, 0.1035, 0.8232], ["O", 0.6174, 0.1205, 0.465], ["O", 0.4019, 0.8021, 0.7246], ["O", 0.25, 0.1272, 0.5696], ["O", 0.7218, 0.5593, 0.6595], ["O", 0.8751, 0.8625, 0.6301], ["O", 0.1067, 0.0736, 0.7374], ["O", 0.4761, 0.5298, 0.684], ["Tm", 0.9165, 0.8485, 0.5576], ["O", 0.2694, 0.794, 0.4955], ["Tm", 0.6517, 0.553, 0.7276], ["O", 0.7085, 0.5632, 0.9649], ["O", 0.877, 0.4258, 0.8555], ["O", 0.7194, 0.6416, 0.4901], ["O", 0.4414, 0.3236, 0.6601], ["O", 0.279, 0.8617, 0.8937], ["O", 0.387, 0.0451, 0.8953], ["O", 0.9935, 0.8245, 0.9533], ["Tm", 0.2477, 0.0104, 0.6252], ["B", 0.2939, 0.9758, 0.9118], ["O", 0.5727, 0.3512, 0.7379], ["B", 0.1351, 0.7603, 0.6796], ["O", 0.0288, 0.9148, 0.8515], ["Tm", 0.1792, 0.7978, 0.8347], ["B", 0.8819, 0.7026, 0.8376], ["O", 0.4882, 0.5605, 0.7841], ["B", 0.617, 0.6168, 0.5215], ["O", 0.3429, 0.0664, 0.6813], ["O", 0.1608, 0.8858, 0.6745], ["Tm", 0.2287, 0.0033, 0.5127], ["B", 0.7358, 0.1765, 0.6421], ["O", 0.5657, 0.9547, 0.7234], ["O", 0.7683, 0.295, 0.4942], ["Tm", 0.0135, 0.012, 0.9264], ["O", 0.5616, 0.7297, 0.5391], ["Tm", 0.5145, 0.1613, 0.7005], ["O", 0.0554, 0.3353, 0.7002], ["Tm", 0.9871, 0.2901, 0.6311], ["O", 0.5797, 0.8097, 0.6131], ["Tm", 0.2158, 0.2157, 0.7058], ["O", 0.3416, 0.3035, 0.5426], ["B", 0.6247, 0.8069, 0.5701], ["O", 0.9906, 0.482, 0.4961], ["O", 0.0679, 0.1414, 0.8782], ["O", 0.4166, 0.9961, 0.4921], ["Tm", 0.0819, 0.51, 0.5609], ["O", 0.4358, 0.5742, 0.6002], ["O", 0.841, 0.8188, 0.8238], ["O", 0.5115, 0.2633, 0.8336], ["O", 0.1463, 0.7801, 0.762], ["O", 0.3753, 0.8875, 0.9897], ["O", 0.1829, 0.6752, 0.5763], ["B", 0.7875, 0.5025, 0.8671], ["O", 0.3336, 0.6894, 0.8123], ["B", 0.4516, 0.6445, 0.8164], ["O", 0.3698, 0.3715, 0.4691], ["Tm", 0.8879, 0.6439, 0.6382], ["B", 0.6831, 0.2962, 0.7506], ["O", 0.0242, 0.9752, 0.5037], ["O", 0.778, 0.3737, 0.7578], ["O", 0.3151, 0.4135, 0.7166], ["Tm", 0.641, 0.6552, 0.9116], ["Tm", 0.7106, 0.9947, 0.7771], ["O", 0.2998, 0.4876, 0.9535], ["Tm", 0.9318, 0.4662, 0.7847], ["O", 0.8332, 0.9139, 0.7228], ["O", 0.7967, 0.9865, 0.9563], ["O", 0.5267, 0.6896, 0.8493], ["O", 0.5081, 0.5584, 0.4952], ["B", 0.5214, 0.8362, 0.7205], ["O", 0.0494, 0.3171, 0.8119], ["B", 0.3227, 0.3952, 0.5138], ["Tm", 0.9429, 0.7606, 0.7528], ["Tm", 0.5925, 0.4559, 0.6207], ["O", 0.2284, 0.6767, 0.6787], ["O", 0.8858, 0.0295, 0.8086], ["O", 0.8578, 0.1378, 0.6485], ["Tm", 0.0808, 0.0972, 0.8112], ["O", 0.7094, 0.2938, 0.6318], ["O", 0.8051, 0.6339, 0.8647], ["B", 0.4096, 0.4208, 0.6862], ["O", 0.0176, 0.4976, 0.6532], ["B", 0.1741, 0.3443, 0.8108], ["O", 0.3224, 0.8262, 0.5979], ["O", 0.6744, 0.4721, 0.8811], ["B", 0.2764, 0.461, 0.9091], ["O", 0.6245, 0.1212, 0.9888], ["O", 0.6551, 0.5316, 0.5551], ["O", 0.5511, 0.97, 0.822], ["B", 0.9019, 0.936, 0.8412], ["O", 0.0579, 0.5344, 0.7326], ["O", 0.8704, 0.3841, 0.983], ["Tm", 0.4892, 0.8694, 0.8778], ["O", 0.9895, 0.6591, 0.8212], ["O", 0.9296, 0.6572, 0.5699], ["O", 0.8159, 0.619, 0.7576], ["B", 0.0475, 0.4609, 0.6955], ["B", 0.7643, 0.9359, 0.9156], ["O", 0.7244, 0.8675, 0.5567], ["O", 0.4838, 0.2841, 0.954], ["O", 0.3749, 0.4616, 0.881], ["Tm", 0.7005, 0.9015, 0.6613], ["Tm", 0.9787, 0.9947, 0.6786], ["O", 0.8639, 0.8428, 0.4706], ["Tm", 0.411, 0.3662, 0.786], ["O", 0.6444, 0.089, 0.65], ["O", 0.1225, 0.8906, 0.5789], ["O", 0.1235, 0.6322, 0.9833], ["Tm", 0.3686, 0.6603, 0.5429], ["O", 0.1079, 0.1309, 0.6491], ["O", 0.2221, 0.4525, 0.7963], ["O", 0.2186, 0.0144, 0.9482], ["O", 0.1194, 0.6394, 0.4565], ["O", 0.2495, 0.2464, 0.8191], ["Tm", 0.2609, 0.9405, 0.7381], ["Tm", 0.2525, 0.6062, 0.7487], ["Tm", 0.0159, 0.3175, 0.8927], ["Tm", 0.8155, 0.4528, 0.527], ["O", 0.2611, 0.4989, 0.5208], ["O", 0.671, 0.8585, 0.9084], ["Tm", 0.4246, 0.7043, 0.6497], ["B", 0.2021, 0.7948, 0.585], ["O", 0.2488, 0.9744, 0.8083], ["Tm", 0.5238, 0.3523, 0.8931], ["O", 0.1582, 0.3259, 0.5866]]}, "structure_after_r2scan": {"lattice_angstrom": [[10.88, 0.0, 0.0], [0.0, 10.88, 0.0], [0.0, 0.0, 30.272]], "sites_fractional": [["Si", 0.9652, 0.9554, 0.4554], ["Si", 0.2695, 0.2515, 0.4413], ["Si", 0.0312, 0.5225, 0.4456], ["Si", 0.2274, 0.7375, 0.448], ["Si", 0.5106, 0.0234, 0.4521], ["Si", 0.7219, 0.2241, 0.4528], ["Si", 0.479, 0.4852, 0.4474], ["Si", 0.7659, 0.741, 0.4513], ["Si", 0.1294, 0.3737, 0.4029], ["Si", 0.3885, 0.1228, 0.3991], ["Si", 0.1187, 0.8781, 0.405], ["Si", 0.3687, 0.6249, 0.4042], ["Si", 0.6252, 0.3714, 0.4063], ["Si", 0.8695, 0.1143, 0.411], ["Si", 0.6202, 0.8669, 0.4118], ["Si", 0.8784, 0.6196, 0.4027], ["Si", 0.9954, 0.2428, 0.3623], ["Si", 0.2482, 0.0006, 0.3594], ["Si", 0.0003, 0.7499, 0.3585], ["Si", 0.2495, 0.4996, 0.3578], ["Si", 0.5043, 0.2551, 0.357], ["Si", 0.746, 0.9934, 0.3625], ["Si", 0.5006, 0.7498, 0.3613], ["Si", 0.7481, 0.4973, 0.3598], ["Si", 0.125, 0.125, 0.3145], ["Si", 0.375, 0.375, 0.3145], ["Si", 0.125, 0.625, 0.3145], ["Si", 0.375, 0.875, 0.3145], ["Si", 0.625, 0.125, 0.3145], ["Si", 0.875, 0.375, 0.3145], ["Si", 0.625, 0.625, 0.3145], ["Si", 0.875, 0.875, 0.3145], ["Si", 0.0, 0.0, 0.2695], ["Si", 0.25, 0.25, 0.2695], ["Si", 0.0, 0.5, 0.2695], ["Si", 0.25, 0.75, 0.2695], ["Si", 0.5, 0.0, 0.2695], ["Si", 0.75, 0.25, 0.2695], ["Si", 0.5, 0.5, 0.2695], ["Si", 0.75, 0.75, 0.2695], ["Si", 0.125, 0.375, 0.2246], ["Si", 0.375, 0.125, 0.2246], ["Si", 0.125, 0.875, 0.2246], ["Si", 0.375, 0.625, 0.2246], ["Si", 0.625, 0.375, 0.2246], ["Si", 0.875, 0.125, 0.2246], ["Si", 0.625, 0.875, 0.2246], ["Si", 0.875, 0.625, 0.2246], ["Si", 0.0, 0.25, 0.1797], ["Si", 0.25, 0.0, 0.1797], ["Si", 0.0, 0.75, 0.1797], ["Si", 0.25, 0.5, 0.1797], ["Si", 0.5, 0.25, 0.1797], ["Si", 0.75, 0.0, 0.1797], ["Si", 0.5, 0.75, 0.1797], ["Si", 0.75, 0.5, 0.1797], ["Si", 0.125, 0.125, 0.1348], ["Si", 0.375, 0.375, 0.1348], ["Si", 0.125, 0.625, 0.1348], ["Si", 0.375, 0.875, 0.1348], ["Si", 0.625, 0.125, 0.1348], ["Si", 0.875, 0.375, 0.1348], ["Si", 0.625, 0.625, 0.1348], ["Si", 0.875, 0.875, 0.1348], ["Si", 0.0, 0.0008, 0.0898], ["Si", 0.247, 0.2533, 0.0881], ["Si", 0.0021, 0.5014, 0.089], ["Si", 0.2507, 0.752, 0.0904], ["Si", 0.4996, 0.9982, 0.0886], ["Si", 0.7474, 0.2516, 0.0922], ["Si", 0.4989, 0.5012, 0.0889], ["Si", 0.7515, 0.7492, 0.0883], ["Si", 0.1228, 0.3774, 0.0407], ["Si", 0.3747, 0.1297, 0.0441], ["Si", 0.1261, 0.8775, 0.0451], ["Si", 0.3727, 0.628, 0.0441], ["Si", 0.6271, 0.3744, 0.0462], ["Si", 0.8707, 0.1275, 0.0476], ["Si", 0.6236, 0.8686, 0.0417], ["Si", 0.8845, 0.6321, 0.0434], ["Si", 0.9652, 0.2716, 0.0013], ["Si", 0.2697, 0.9838, 0.0011], ["Si", 0.0271, 0.7427, 0.9962], ["Si", 0.2277, 0.5312, 0.9986], ["Si", 0.5242, 0.2296, 0.0015], ["Si", 0.729, 0.0233, 0.0033], ["Si", 0.4708, 0.7703, 0.9965], ["Si", 0.7722, 0.4851, 0.0048], ["O", 0.6879, 0.1598, 0.7481], ["O", 0.2065, 0.1762, 0.4802], ["O", 0.1703, 0.423, 0.8997], ["O", 0.4942, 0.7305, 0.9455], ["O", 0.0078, 0.7181, 0.6785], ["O", 0.9203, 0.4251, 0.5856], ["B", 0.252, 0.2492, 0.5645], ["O", 0.606, 0.7338, 0.7025], ["O", 0.8452, 0.9753, 0.8831], ["O", 0.9992, 0.2016, 0.9551], ["O", 0.3968, 0.1697, 0.7532], ["Tm", 0.4086, 0.0972, 0.8218], ["O", 0.6185, 0.1214, 0.4666], ["O", 0.4073, 0.7892, 0.7245], ["O", 0.2578, 0.1241, 0.5691], ["O", 0.7259, 0.544, 0.6576], ["O", 0.8965, 0.9031, 0.6292], ["O", 0.1172, 0.0719, 0.7373], ["O", 0.4793, 0.5108, 0.6811], ["Tm", 0.9272, 0.8567, 0.5602], ["O", 0.2737, 0.792, 0.4952], ["Tm", 0.6563, 0.5411, 0.7262], ["O", 0.7043, 0.555, 0.9653], ["O", 0.8832, 0.4275, 0.8554], ["O", 0.7274, 0.6376, 0.4907], ["O", 0.4112, 0.3025, 0.6648], ["O", 0.2763, 0.8584, 0.8942], ["O", 0.3866, 0.0405, 0.8941], ["O", 0.992, 0.8223, 0.9534], ["Tm", 0.2506, 0.0042, 0.625], ["B", 0.2933, 0.9729, 0.9117], ["O", 0.5804, 0.3447, 0.7383], ["B", 0.1294, 0.7535, 0.676], ["O", 0.0296, 0.914, 0.8513], ["Tm", 0.1777, 0.7953, 0.8345], ["B", 0.8828, 0.7036, 0.8356], ["O", 0.4887, 0.5587, 0.7839], ["B", 0.6222, 0.6143, 0.5212], ["O", 0.3525, 0.0493, 0.6812], ["O", 0.1492, 0.8822, 0.6741], ["Tm", 0.2313, 0.0005, 0.5116], ["B", 0.7391, 0.1747, 0.6465], ["O", 0.5743, 0.9395, 0.7229], ["O", 0.7696, 0.2936, 0.4962], ["Tm", 0.0135, 0.0101, 0.9264], ["O", 0.568, 0.727, 0.539], ["Tm", 0.526, 0.1507, 0.6977], ["O", 0.0702, 0.3276, 0.7043], ["Tm", 0.013, 0.2942, 0.631], ["O", 0.5787, 0.794, 0.6151], ["Tm", 0.2366, 0.2129, 0.7067], ["O", 0.3531, 0.3014, 0.5424], ["B", 0.6281, 0.7954, 0.5732], ["O", 0.9945, 0.4709, 0.4945], ["O", 0.075, 0.1382, 0.8783], ["O", 0.4195, 0.9944, 0.4919], ["Tm", 0.0931, 0.5129, 0.5554], ["O", 0.4353, 0.5678, 0.5989], ["O", 0.8413, 0.8196, 0.8222], ["O", 0.5152, 0.2581, 0.8351], ["O", 0.1484, 0.7757, 0.7615], ["O", 0.3776, 0.8866, 0.9891], ["O", 0.1927, 0.6715, 0.5747], ["B", 0.7917, 0.503, 0.8663], ["O", 0.3385, 0.6913, 0.8136], ["B", 0.4552, 0.642, 0.8171], ["O", 0.378, 0.3675, 0.4681], ["Tm", 0.9002, 0.5965, 0.6316], ["B", 0.6903, 0.2858, 0.7501], ["O", 0.025, 0.9803, 0.5038], ["O", 0.788, 0.3599, 0.7574], ["O", 0.3173, 0.4164, 0.7211], ["Tm", 0.6452, 0.6532, 0.912], ["Tm", 0.7153, 0.9824, 0.7766], ["O", 0.3062, 0.4941, 0.9551], ["Tm", 0.9362, 0.4593, 0.7847], ["O", 0.8424, 0.9046, 0.722], ["O", 0.7982, 0.9889, 0.9554], ["O", 0.5308, 0.683, 0.8503], ["O", 0.5147, 0.5564, 0.4943], ["B", 0.5283, 0.8221, 0.7198], ["O", 0.0567, 0.3154, 0.8135], ["B", 0.333, 0.3911, 0.5127], ["Tm", 0.9496, 0.7466, 0.7475], ["Tm", 0.5886, 0.4501, 0.619], ["O", 0.2298, 0.6776, 0.678], ["O", 0.8894, 0.031, 0.808], ["O", 0.8659, 0.1714, 0.6507], ["Tm", 0.0855, 0.0948, 0.8108], ["O", 0.6705, 0.2775, 0.6405], ["O", 0.8066, 0.6342, 0.8633], ["B", 0.4036, 0.4101, 0.6879], ["O", 0.0481, 0.4847, 0.6549], ["B", 0.1812, 0.3434, 0.8107], ["O", 0.3302, 0.8202, 0.5985], ["O", 0.6802, 0.4696, 0.8811], ["B", 0.2848, 0.4586, 0.9115], ["O", 0.626, 0.123, 0.9878], ["O", 0.6581, 0.5288, 0.5553], ["O", 0.5556, 0.9635, 0.8224], ["B", 0.9035, 0.9362, 0.8403], ["O", 0.0665, 0.5316, 0.7342], ["O", 0.8698, 0.3811, 0.9838], ["Tm", 0.4881, 0.8637, 0.8783], ["O", 0.9906, 0.6597, 0.8197], ["O", 0.9436, 0.6629, 0.5676], ["O", 0.8187, 0.6083, 0.7565], ["B", 0.0659, 0.4526, 0.6987], ["B", 0.7659, 0.9357, 0.915], ["O", 0.7324, 0.8533, 0.5641], ["O", 0.4768, 0.2825, 0.9556], ["O", 0.3833, 0.4591, 0.8834], ["Tm", 0.7184, 0.881, 0.6596], ["Tm", 0.9799, 0.0141, 0.6807], ["O", 0.8658, 0.8436, 0.4715], ["Tm", 0.4189, 0.3625, 0.7869], ["O", 0.6729, 0.0672, 0.6536], ["O", 0.1362, 0.8885, 0.5751], ["O", 0.1237, 0.6316, 0.9831], ["Tm", 0.3767, 0.6585, 0.541], ["O", 0.1213, 0.1342, 0.6494], ["O", 0.2294, 0.4543, 0.7994], ["O", 0.2197, 0.0126, 0.9485], ["O", 0.1194, 0.6376, 0.4601], ["O", 0.2568, 0.2427, 0.8147], ["Tm", 0.263, 0.9313, 0.7367], ["Tm", 0.2618, 0.6061, 0.7502], ["Tm", 0.0217, 0.3142, 0.8925], ["Tm", 0.8195, 0.4556, 0.5262], ["O", 0.2716, 0.4956, 0.519], ["O", 0.673, 0.8571, 0.9085], ["Tm", 0.4236, 0.6951, 0.6499], ["B", 0.2122, 0.7912, 0.5833], ["O", 0.2525, 0.9691, 0.8075], ["Tm", 0.5309, 0.347, 0.895], ["O", 0.1577, 0.3218, 0.5789]]}, "definitions": "The barrier for holes is the channel's valence edge less the insulator's, and that for electrons is the insulator's conduction edge less the channel's. By our own rule, the glass's valence edge passes over one filled level for every 20 anions, which in oxides usually puts it 0.2 to 0.7 eV under the highest, and with nitrogen can put it further. Its conduction edge passes over up to as many empty levels that are spread over fewer than ten atoms.", "run_times": ["r²SCAN and HSE06 on the channel's crystal in our DFT code (8 atoms): 26 s on 16 vCPUs (Intel Xeon).", "melt, quench and vibrations of the glass with PET-MAD, 6 runs (110 atoms): 1,004 to 1,323 s each on 4 vCPUs (Intel Xeon).", "r²SCAN relaxation of the glass in our DFT code, 6 runs (110 atoms): 260 to 825 s each on 16 vCPUs (AMD EPYC, Intel Xeon).", "levels of the glass in our DFT code, once with HSE06 and twice with dielectric-dependent PBE0, 6 runs (110 atoms): 285 to 583 s each on 16 vCPUs (AMD EPYC, Intel Xeon).", "melt and quench of the insulator on the channel with PET-MAD, 10 runs (224 atoms): 722 to 1,445 s each on 16 vCPUs (AMD EPYC, Intel Xeon).", "r²SCAN relaxation of the stack in our DFT code, 10 runs (224 atoms): 146 to 671 s each on 16 vCPUs (Intel Xeon)."]}